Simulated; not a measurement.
{"material": "amorphous In₅₀Zn₂₂Sn₂₀Ga₈ oxide", "family": "amorphous oxide semiconductors", "design": {"base": "In", "second": "Ga", "second_percent": 8, "third": "Sn", "third_percent": 20, "fourth": "Zn", "fourth_percent": 22}, "nominal_atomic_percent": {"Ga": 3.21, "In": 20.08, "O": 59.84, "Sn": 8.03, "Zn": 8.84}, "method": "One cell of this glass, which learned potentials quenched from the melt and DFT then relaxed. One cell's values scatter about the glass's. Springs kept the hot anions from pairing. So fast a quench leaves more disorder than a real glass has, and the composition may really crystallise or unmix. VASP then calculated the cells in r²SCAN+rVV10 at one k-point, without spin. A cell counts as relaxed if no force is over 0.15 eV/Å. A learned potential proposes how the ions follow a strain or a field, and directions in which it slides are pinned. That can leave one cell's modulus a fifth too high. The moduli are Voigt's averages, an upper bound. Neighbours are counted within 1.32 times the cation's usual distance to its three nearest anions, and their means are over the cations. The mean bond length averages each kind of bond's median. The formation energy is from the elements' crystals and molecules, whose runs had their own cutoff and k-meshes, with no correction. The electrons' responses are plain r²SCAN's. The spectrum is of independent electrons on a finer mesh, with the empty bands raised by HSE06's shift. Tauc's line is fitted where α is 30,000 to 200,000 per cm, and no gap is given where it ends well below the cells' lowest transitions. The index is at 633 nm, from ε∞ in a finite field, with that spectrum's dispersion.", "check_against_measurements": {"summary": "Against measurements on dense films and bulk glasses of oxides and oxynitrides, this method's mean error, and its root-mean-square error in a change, were: density 1% low and 5% (45 cases); Young's modulus 18% low and 21% (29 cases); index 1% high and 3% (34 cases); dielectric constant κ 3% low and 37% (76 cases); Tauc gap 13% low and 23% (31 cases, and 1 with no value). Over amorphous materials of all sorts, they were 1% high and 2% for 50 bond lengths, and 1% high and 13% for 53 coordination numbers. No formation energy or thermal conductivity was compared.", "properties": {"density": {"bar": "met", "least_change_taken_as_resolved": "12%"}, "Young's modulus": {"bar": "missed, with an error in a change of 21% (23% among films), against a bar of 11% and 64% for predicting no change", "least_change_taken_as_resolved": "26%"}, "refractive index": {"bar": "missed, with an error in a change of 4.1% among films, against a bar of 3.5% and 19% for predicting no change", "least_change_taken_as_resolved": "7%"}, "dielectric constant κ": {"bar": "missed, with an error in a change of 37% (45% among films), against a bar of 15% and 90% for predicting no change", "least_change_taken_as_resolved": "57%"}, "mean bond length": {"bar": "missed, with an error in a change of 2.7% among films, against a bar of 2% and 22% for predicting no change", "least_change_taken_as_resolved": "4%"}, "mean coordination number": {"bar": "missed, with an error in a change of 13% (15% among films), against a bar of 10% and 69% for predicting no change", "least_change_taken_as_resolved": "17%"}}}, "atoms_in_the_cell": {"Ga": 3, "In": 19, "O": 57, "Sn": 8, "Zn": 8}, "density_g_per_cm3": 6.313, "youngs_modulus_gpa": 102.367, "mean_coordination": 5.211, "mean_bond_length_angstrom": 2.089, "formation_energy_ev_per_atom": -1.726, "bulk_modulus_gpa": 98.292, "shear_modulus_gpa": 38.588, "failures": [], "structure_from_the_learned_potential": {"cubic_cell_side_angstrom": 10.816, "positions_angstrom": {"Ga": [[1.527, 10.169, 9.152], [4.86, 9.592, 2.721], [2.789, 1.901, 7.733]], "In": [[6.269, 2.873, 7.52], [2.7, 8.661, 1.201], [0.991, 1.925, 4.722], [1.507, 9.144, 4.253], [5.443, 6.478, 2.587], [4.751, 0.753, 0.474], [10.545, 10.377, 1.319], [6.39, 6.563, 9.607], [6.222, 2.882, 2.752], [6.882, 5.559, 5.482], [4.292, 3.572, 10.059], [8.3, 5.636, 2.284], [3.611, 4.154, 4.852], [7.483, 9.224, 1.106], [10.801, 5.261, 4.613], [8.686, 2.352, 5.586], [4.365, 9.407, 8.6], [0.656, 7.547, 7.107], [9.044, 5.48, 7.776]], "O": [[8.106, 3.529, 1.645], [10.287, 7.929, 10.798], [1.339, 4.304, 0.527], [2.173, 0.256, 4.757], [3.858, 5.131, 2.781], [4.9, 8.126, 1.453], [10.496, 8.723, 5.249], [2.263, 8.494, 6.265], [6.791, 5.554, 0.671], [5.65, 10.601, 9.695], [4.583, 2.503, 3.913], [6.11, 4.476, 9.18], [4.467, 2.286, 8.391], [2.814, 0.103, 8.102], [0.991, 9.076, 2.253], [3.295, 5.983, 5.986], [2.674, 8.854, 9.855], [0.151, 5.328, 6.69], [3.512, 10.528, 1.786], [0.133, 1.105, 2.872], [10.295, 5.56, 1.84], [10.277, 1.146, 5.982], [5.209, 10.298, 4.37], [5.316, 4.312, 6.267], [6.67, 4.83, 3.463], [0.131, 9.515, 8.198], [2.069, 6.682, 0.766], [7.483, 8.179, 10.095], [8.216, 9.914, 7.946], [7.067, 6.589, 7.419], [5.785, 2.732, 0.63], [7.516, 7.588, 2.543], [10.095, 2.241, 0.54], [7.638, 2.294, 9.144], [4.554, 7.181, 8.905], [7.008, 1.392, 6.287], [9.148, 4.987, 9.83], [7.914, 9.416, 5.337], [3.449, 8.428, 3.662], [9.852, 3.44, 4.153], [5.157, 8.877, 6.794], [7.836, 1.702, 3.593], [1.361, 2.669, 8.76], [5.695, 7.081, 4.645], [3.221, 4.869, 8.892], [2.388, 2.845, 6.196], [8.079, 4.089, 6.589], [9.506, 7.461, 7.782], [1.261, 6.588, 3.742], [8.885, 10.356, 10.657], [3.151, 2.19, 0.274], [6.2, 10.67, 1.8], [1.052, 0.289, 10.644], [9.001, 9.721, 2.586], [1.652, 3.873, 3.808], [0.983, 6.261, 8.975], [8.888, 6.323, 4.484]], "Sn": [[7.53, 3.738, 10.525], [9.283, 8.801, 9.305], [4.026, 7.823, 5.492], [1.916, 5.32, 2.307], [1.172, 2.34, 10.741], [8.887, 8.33, 4.003], [9.49, 2.339, 2.457], [0.036, 6.005, 10.769]], "Zn": [[2.813, 6.698, 9.697], [7.507, 0.387, 9.269], [4.433, 5.581, 7.537], [1.473, 4.493, 7.973], [9.659, 10.205, 6.514], [6.893, 0.184, 4.76], [7.091, 8.551, 6.919], [3.866, 0.824, 4.324]]}}, "structure_relaxed_by_dft": {"cubic_cell_side_angstrom": 10.789, "positions_angstrom": {"Ga": [[1.52, 10.145, 9.115], [4.85, 9.576, 2.715], [2.796, 1.892, 7.712]], "In": [[6.259, 2.877, 7.514], [2.699, 8.643, 1.187], [0.986, 1.916, 4.704], [1.501, 9.094, 4.242], [5.434, 6.467, 2.565], [4.735, 0.765, 0.47], [10.515, 10.319, 1.307], [6.38, 6.549, 9.596], [6.197, 2.863, 2.75], [6.867, 5.546, 5.47], [4.263, 3.583, 10.048], [8.274, 5.612, 2.294], [3.605, 4.149, 4.846], [7.438, 9.217, 1.102], [10.777, 5.251, 4.59], [8.655, 2.349, 5.569], [4.361, 9.382, 8.58], [0.647, 7.526, 7.083], [9.022, 5.461, 7.765]], "O": [[8.085, 3.518, 1.65], [10.311, 7.951, 10.756], [1.322, 4.294, 0.531], [2.146, 0.236, 4.758], [3.865, 5.11, 2.758], [4.919, 8.125, 1.422], [10.469, 8.675, 5.239], [2.266, 8.474, 6.263], [6.737, 5.538, 0.693], [5.651, 10.546, 9.699], [4.561, 2.494, 3.907], [6.091, 4.469, 9.161], [4.468, 2.275, 8.401], [2.823, 0.09, 8.064], [0.987, 9.032, 2.246], [3.295, 5.979, 5.964], [2.663, 8.827, 9.824], [0.146, 5.312, 6.663], [3.494, 10.51, 1.778], [0.151, 1.093, 2.846], [10.268, 5.589, 1.844], [10.248, 1.148, 5.965], [5.178, 10.258, 4.378], [5.305, 4.295, 6.249], [6.65, 4.804, 3.47], [0.124, 9.499, 8.154], [2.086, 6.662, 0.757], [7.507, 8.126, 10.101], [8.185, 9.894, 7.926], [7.038, 6.562, 7.406], [5.767, 2.729, 0.631], [7.499, 7.574, 2.53], [10.053, 2.258, 0.532], [7.641, 2.295, 9.126], [4.554, 7.17, 8.884], [6.988, 1.382, 6.295], [9.113, 4.991, 9.828], [7.891, 9.382, 5.327], [3.449, 8.39, 3.633], [9.827, 3.427, 4.127], [5.156, 8.871, 6.776], [7.81, 1.678, 3.593], [1.357, 2.655, 8.739], [5.692, 7.068, 4.623], [3.211, 4.86, 8.854], [2.374, 2.855, 6.184], [8.061, 4.075, 6.579], [9.475, 7.439, 7.776], [1.279, 6.572, 3.729], [8.859, 10.346, 10.633], [3.13, 2.194, 0.296], [6.185, 10.685, 1.812], [1.041, 0.287, 10.615], [8.969, 9.713, 2.585], [1.652, 3.85, 3.783], [0.97, 6.24, 8.943], [8.863, 6.302, 4.476]], "Sn": [[7.507, 3.725, 10.511], [9.263, 8.798, 9.279], [4.033, 7.822, 5.476], [1.923, 5.298, 2.295], [1.155, 2.332, 10.716], [8.86, 8.31, 3.989], [9.454, 2.303, 2.451], [0.039, 6.011, 10.744]], "Zn": [[2.807, 6.686, 9.652], [7.487, 0.394, 9.243], [4.444, 5.584, 7.516], [1.477, 4.469, 7.912], [9.636, 10.182, 6.497], [6.864, 0.173, 4.773], [7.081, 8.519, 6.911], [3.835, 0.818, 4.311]]}}, "run_times": ["melt and quench on the learned potential PET-MAD-S 1.6 (with VASP's single points, to correct its pressure), 6 runs (95 to 102 atoms): 2,675 to 15,343 s each on 16 vCPUs (AMD EPYC, Intel Xeon).", "r²SCAN+rVV10 relaxation in VASP, 6 runs (95 to 102 atoms): 1,043 to 8,676 s each on 16 vCPUs (AMD EPYC, Intel Xeon).", "r²SCAN response to a field in VASP, 4 runs (97 to 102 atoms): 1,716 to 2,074 s each on 16 vCPUs (AMD EPYC, Intel Xeon).", "r²SCAN+rVV10 force constants in VASP, 4 runs (97 to 102 atoms): 1,753 to 2,282 s each on 16 vCPUs (AMD EPYC, Intel Xeon).", "r²SCAN+rVV10 elastic constants in VASP, 6 runs (95 to 102 atoms): 1,992 to 3,330 s each on 16 vCPUs (AMD EPYC, Intel Xeon).", "HSE06 levels in VASP, 4 runs (97 to 102 atoms): 180 to 339 s each on 16 vCPUs (AMD EPYC, Intel Xeon).", "r²SCAN optical spectrum in VASP, 4 runs (97 to 102 atoms): 1,172 to 2,088 s each on 16 vCPUs (AMD EPYC, Intel Xeon)."]}